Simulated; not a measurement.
{"formula": "MgF2", "space_group": "P4_2/mnm", "property": "the optical frequencies, with the atoms that move in each", "method": {"name": "lattice dynamics at Γ, starting from the crystal as relaxed in revTPSS", "program": "VASP 6.6.1", "run_in": "revTPSS", "as_run": ["VASP calculated the vibrations at Γ from displacements in revTPSS, for the relaxed crystal."], "in_general": "The harmonic frequencies at the zone centre of the primitive cell are calculated in the ground state's own method and magnetic order, for a metal or an insulator. They leave out the longitudinal shift, anharmonicity and the rest of the zone, so they can't show that a crystal is stable. Against 15 or more crystals' measurements, r²SCAN's and HSE06's highest frequency was typically 2 or 3% off, more if soft. Our DFT code gives the force constants, or VASP the forces on displaced atoms, from which our own scripts take them. The scripts impose the crystal's symmetry and the acoustic sum rule, and find the modes."}, "notes": ["VASP calculated the vibrations at Γ from displacements in revTPSS, for the relaxed crystal."], "values": {"lowest_optical_vibration_at_Γ_in_cm⁻¹": 85, "highest_vibration_at_Γ_without_the_longitudinal_shift_in_cm⁻¹": 501}, "structure": {"cell": {"a": 4.655, "c": 3.067}, "sites": [["Mg", "2a", 0, 0, 0], ["F", "4f", 0.3034, 0.3034, 0]], "relaxed_in": "revTPSS", "starting_structure": "a measured one from the Crystallography Open Database"}, "notes_on_the_results": {"notes": ["Optical vibrations at Γ in cm⁻¹, each with the element that has the largest share of its kinetic energy: 85 (100% F), 201 (55% Mg), 237 (×2, 71% F), 288 (×2, 100% F), 290 (100% F), 395 (61% Mg), 396 (100% F), 401 (×2, 95% Mg), 418 (55% F), 444 (×2, 62% F), 501 (100% F). In a polar crystal these are the transverse frequencies.", "Each element's frequency in cm⁻¹, if one of its atoms moved in every primitive cell, all in step, with the other atoms held, as a root mean square over sites and directions: Mg 337 and F 314. That leaves out the forces between an atom and its own copies, the nearest 3.1 Å away, so an atom that moved alone could be far faster. The root mean square of all the frequencies at Γ, with the three acoustic ones as zero, is 322 cm⁻¹."]}, "run_times": {"this_calculation": ["VASP, revTPSS forces in one displaced cell for Γ phonons, 8 runs (6 atoms, 128 k-points): 13 to 28 s each on 16 vCPUs (AMD EPYC), summing to 2.5 min."]}}